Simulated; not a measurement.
{"formula": "Ni3(AsO4)2", "space_group": "Cmce", "property": "orbital make-up of the electronic states", "method": {"name": "r²SCAN+U (U = 2.4 eV on Ni), with Löwdin's projections of the states", "program": "our DFT code", "known_error": "In our tests on eleven compounds of Cr to Ni, VASP's U, which acts on other orbitals than our DFT code's, gave the d states 1 to 9 points more of the valence edge, in one made the lowest empty state another band's, and moved the d states' centre up by up to 0.4 eV and the anion's p down by up to 0.6 in the five where those were compared, while another choice of orbitals often changes a share by 10 to 60% of itself."}, "notes": ["Our DFT code projects the states on free atoms' orbitals, made orthogonal by Löwdin's method, and our own script averages over energy, so counts and shares are approximate.", "A shell's centre is the mean energy of the middle 80% of its filled states, over all its element's atoms, and its marks are the means around their 10% and 90% points. Its count includes its share of the bonds, so a formally empty shell has one too.", "What a shell has below the lowest energy that is counted, as in the 2s bands of N, O and F, is left out, so its count can be short.", "Energies are from the valence-band top, and states are counted down to −12 eV, or −17 for As 4s. A shell may have gaps between its marks, so its centre is a mean and needn't be a level. Weight in a distant band can pull a mark far out, and the centre too.", "The U lowers the filled states of the shell that it acts on and raises the empty ones, so these figures depend on its size.", "The shares of the highest filled and the lowest empty state are means over any states that are degenerate with them. Those within 0.3 eV can differ, since a flatter band nearby can outweigh that state.", "The remaining notes are on the crystal's structure and ground state.", "In our tests on oxides of divalent Mn or Ni, the gap in r²SCAN with a U was mostly too narrow, by up to 1.8 eV.", "r²SCAN+U can choose the wrong magnetic order, or give one to a crystal that really has none."], "caution": "Some of these results are doubtful; see the notes after them.", "values": {"filled_shells": {"Ni 3d": {"electrons_per_atom": 8.2, "centre_eV": -2.58, "lower_mark_eV": -5.3, "upper_mark_eV": -0.9}, "As 4s": {"electrons_per_atom": 0.5, "centre_eV": -9.43, "lower_mark_eV": -9.8, "upper_mark_eV": -6.6}, "As 4p": {"electrons_per_atom": 1.2, "centre_eV": -5.49, "lower_mark_eV": -6.8, "upper_mark_eV": -2.3}, "O 2p": {"electrons_per_atom": 5.1, "centre_eV": -3.24, "lower_mark_eV": -6.8, "upper_mark_eV": -0.7}}, "shares_within_0.3_eV_of_the_valence_band_top_percent": {"O 2p": 73, "Ni 3d": 25, "the rest": 1}, "shares_within_0.3_eV_of_the_conduction_band_bottom_percent": {"As 4s": 24, "O 2p": 17, "Ni 3d": 2, "As 4p": 1, "the rest": 56}, "shares_of_the_highest_filled_state_percent": {"O 2p": 77, "Ni 3d": 21, "the rest": 2}, "shares_of_the_lowest_empty_state_percent": {"As 4s": 23, "O 2p": 14, "Ni 3d": 2, "the rest": 60}, "other_spins_edge_below_the_valence_band_top_eV": 0.14, "other_spins_edge_above_the_conduction_band_bottom_eV": 0.08, "top_and_bottom_have_opposite_spins": false}, "structure": {"cell": {"a": 5.929, "b": 11.277, "c": 8.177}, "sites": [["Ni", "4a", 0, 0, 0], ["Ni", "8e", 0.25, 0.1332, 0.25], ["As", "8f", 0, 0.1241, 0.6156], ["O", "8f", 0, 0.0021, 0.7487], ["O", "8f", 0, 0.2468, 0.7338], ["O", "16g", 0.2362, 0.1207, 0.5001]], "relaxed_in": "r²SCAN+U (U = 2.4 eV on Ni)", "starting_structure": "a measured one from the Crystallography Open Database"}, "ground_state": {"method": "r²SCAN+U", "program": "our DFT code", "energy_above_hull_meV_per_atom": 0, "magnetic_order": "ferrimagnetic", "kind_of_order_is_decided_in_this_method": false}, "notes_on_the_results": {"notes": ["The rest of the states lies in shells that aren't named, such as most elements' outer s, or in no orbital, as between the atoms. At the conduction-band bottom it is so large that the named shells are a poor description. Most metals' empty p shells aren't projected on, so their neighbours' counts and shares take in part of that weight.", "The remaining notes are on the crystal's structure and ground state.", "The magnetic order is undecided, since the lowest states are too close to rank with confidence."]}, "run_times": {"this_property": ["Our DFT code, r²SCAN+U single point with density of states (26 atoms, 75 k-points, 847-point k-mesh for the density of states, spin-polarised): 3.0 min on 16 vCPUs (AMD EPYC)."]}}